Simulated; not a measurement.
{"formula": "Ti8O15", "space_group": "P-1", "property": "pair of antisites", "of": {"defect": "O and Ti on each other's sites", "charge": 0}, "method": {"name": "r²SCAN+U (U = 1.4 eV on Ti) supercell, relaxed in a fixed cell", "program": "dft", "known_error": "It wasn't checked against measurement; in our tests larger cells changed it by up to 0.52 eV, and may change it by more where the two atoms aren't neighbours or leave their sites."}, "notes": ["Those differ slightly, which adds to the error of any difference between the runs, and can by itself fail a check.", "Only the neutral defect was calculated, though in a crystal with a gap a charged one may cost less.", "An element's sites are numbered in the order in which the structure lists them.", "The remaining notes are on the crystal's structure and ground state.", "r²SCAN+U can choose the wrong magnetic order, or give one to a crystal that really has none.", "A U can give moments to a compound with one d electron that really has none, as it does the metal SrVO₃, and VO₂, whose ions really pair."], "values": {"energy_to_exchange_two_nearby_atoms_eV": null}, "structure": {"cell": {"a": 5.562, "b": 7.135, "c": 13.422, "alpha": 100.69, "beta": 96.26, "gamma": 108.39}, "sites": [["Ti", "2i", 0.0088, 0.3121, 0.3084], ["Ti", "2i", 0.0313, 0.8199, 0.3134], ["Ti", "2i", 0.2697, 0.2775, 0.9519], ["Ti", "2i", 0.274, 0.7748, 0.9489], ["Ti", "2i", 0.327, 0.3924, 0.5628], ["Ti", "2i", 0.3278, 0.894, 0.5682], ["Ti", "2i", 0.3577, 0.5361, 0.1819], ["Ti", "2i", 0.3593, 0.0328, 0.1759], ["O", "2i", 0.0021, 0.6453, 0.8376], ["O", "2i", 0.0482, 0.2802, 0.4455], ["O", "2i", 0.068, 0.858, 0.0514], ["O", "2i", 0.085, 0.4452, 0.653], ["O", "2i", 0.1064, 0.0654, 0.2573], ["O", "2i", 0.2319, 0.1416, 0.611], ["O", "2i", 0.2663, 0.7671, 0.218], ["O", "2i", 0.2829, 0.326, 0.8216], ["O", "2i", 0.3001, 0.9299, 0.4219], ["O", "2i", 0.3073, 0.5495, 0.0258], ["O", "2i", 0.3506, 0.8553, 0.7173], ["O", "2i", 0.3788, 0.4815, 0.3124], ["O", "2i", 0.409, 0.2627, 0.1074], ["O", "2i", 0.4217, 0.0587, 0.9218], ["O", "2i", 0.4292, 0.6519, 0.524]], "relaxed_in": "r²SCAN+U (U = 1.4 eV on Ti)", "starting_structure": "a measured one from the Crystallography Open Database"}, "ground_state": {"method": "r²SCAN+U", "program": "dft", "energy_above_hull_meV_per_atom": 5, "magnetic_order": "antiferromagnetic", "kind_of_order_is_decided_in_this_method": false}, "notes_on_the_results": {"notes": ["Its energy isn't settled. It changes the moments of atoms over 5.0 Å away by up to 0.6 μB, so the supercell has left the crystal's magnetic state. It changes how the orbitals are filled over 5.0 Å away, so the supercell has left the crystal's state. A pair that lies 1.01 eV above the cheapest fails a check. It changes the moments of atoms over 5.0 Å away by up to 0.5 μB, so the supercell has left the crystal's magnetic state. In a supercell of 138 atoms that repeats every 10.3 Å, the calculation gave 5.90 eV for the exchange of O7–Ti4 (4.12 Å). Relaxed again without the swap, the supercell stays 0.07 eV above the undistorted crystal, so the swap is set against the undistorted one, with only 0.05 eV taken off for that. The cell's net moment changed by 4.00 μB. A lone swap's energy in this crystal may be very different, so nothing here counts as a value. A learned potential (PET-OMat) gave DFT its first guess. O13–Ti7 (2.14 Å), O6–Ti6 (2.00 Å), O7–Ti7 (1.87 Å), O2–Ti5 (1.93 Å), O8–Ti2 (2.21 Å), O13–Ti4 (2.07 Å), O7–Ti2 (2.00 Å), O14–Ti4 (2.05 Å), O14–Ti8 (2.04 Å), O12–Ti6 (4.16 Å), O9–Ti6 (2.02 Å), O1–Ti4 (1.87 Å), O11–Ti8 (1.88 Å), O5–Ti5 (4.16 Å), O8–Ti7 (1.94 Å), O2–Ti1 (1.89 Å), O12–Ti1 (2.02 Å), O4–Ti1 (1.96 Å), O11–Ti6 (2.07 Å), O4–Ti5 (1.98 Å), O5–Ti5 (4.23 Å), O11–Ti1 (1.93 Å), O1–Ti1 (2.04 Å), O14–Ti2 (4.21 Å), O1–Ti7 (1.97 Å), O5–Ti8 (1.92 Å), O3–Ti3 (1.81 Å), O12–Ti4 (4.41 Å), O11–Ti4 (3.31 Å), O13–Ti3 (2.18 Å), O10–Ti4 (2.11 Å), O1–Ti8 (3.62 Å), O10–Ti3 (1.94 Å), O2–Ti7 (4.53 Å), O15–Ti7 (4.46 Å), O7–Ti8 (2.01 Å), O4–Ti2 (1.95 Å), O8–Ti8 (3.69 Å), O4–Ti8 (4.09 Å), O3–Ti2 (3.60 Å), O9–Ti2 (1.83 Å), O15–Ti1 (3.53 Å), O9–Ti1 (4.02 Å), O12–Ti6 (4.19 Å), O7–Ti6 (3.43 Å), O10–Ti2 (4.62 Å), O15–Ti1 (3.56 Å), O3–Ti7 (3.76 Å), O15–Ti2 (4.04 Å), O3–Ti1 (4.39 Å), O9–Ti5 (3.44 Å), O5–Ti5 (4.64 Å), O6–Ti8 (4.62 Å), O4–Ti3 (4.50 Å), O6–Ti3 (4.47 Å), O3–Ti7 (3.77 Å), O7–Ti5 (4.06 Å), O6–Ti1 (3.51 Å), O15–Ti2 (3.99 Å), O8–Ti1 (4.01 Å), O11–Ti2 (3.61 Å), O3–Ti1 (4.69 Å), O13–Ti1 (3.93 Å), O1–Ti5 (4.60 Å), O7–Ti3 (3.44 Å), O14–Ti4 (2.15 Å), O13–Ti6 (4.88 Å), O11–Ti5 (3.51 Å), O1–Ti8 (3.51 Å), O12–Ti2 (3.54 Å), O5–Ti3 (3.35 Å), O15–Ti8 (4.08 Å), O7–Ti1 (3.60 Å), O5–Ti6 (3.58 Å), O15–Ti1 (3.47 Å), O15–Ti7 (4.55 Å), O14–Ti6 (4.60 Å), O4–Ti4 (4.06 Å), O1–Ti6 (4.61 Å), O14–Ti1 (3.69 Å), O9–Ti1 (4.62 Å), O9–Ti1 (4.57 Å), O9–Ti1 (4.10 Å), O5–Ti4 (3.85 Å), O6–Ti7 (3.34 Å), O8–Ti4 (3.36 Å), O14–Ti7 (4.53 Å), O10–Ti4 (3.43 Å), O14–Ti4 (4.80 Å), O1–Ti4 (4.76 Å), O11–Ti8 (4.59 Å), O8–Ti4 (4.56 Å), O10–Ti4 (3.80 Å), O1–Ti8 (4.70 Å), O5–Ti4 (4.60 Å), O9–Ti2 (4.50 Å), O13–Ti7 (4.56 Å), O12–Ti1 (4.05 Å), O1–Ti1 (5.98 Å), O14–Ti3 (3.88 Å), O3–Ti8 (4.00 Å), O4–Ti1 (4.72 Å), O9–Ti1 (5.86 Å), O8–Ti2 (4.72 Å), O11–Ti1 (4.13 Å), O4–Ti1 (4.49 Å), O6–Ti2 (4.06 Å), O2–Ti6 (4.05 Å), O6–Ti1 (4.60 Å), O7–Ti5 (4.67 Å), O8–Ti1 (4.69 Å), O4–Ti4 (6.99 Å), another O4–Ti4 (6.99 Å), O15–Ti6 (3.60 Å), O11–Ti5 (4.63 Å), O11–Ti4 (4.64 Å), O1–Ti4 (4.91 Å), O9–Ti5 (4.58 Å), O7–Ti1 (4.55 Å), O6–Ti2 (4.02 Å), O6–Ti1 (4.49 Å), O7–Ti1 (4.56 Å), O6–Ti5 (4.16 Å), O11–Ti5 (4.71 Å), O2–Ti5 (3.55 Å), O13–Ti4 (3.71 Å), O1–Ti7 (4.17 Å), O1–Ti6 (5.82 Å), O10–Ti3 (2.24 Å), O15–Ti5 (4.14 Å), O9–Ti2 (4.71 Å), O13–Ti8 (4.51 Å), O7–Ti7 (4.73 Å), O15–Ti2 (4.60 Å), O1–Ti2 (4.68 Å), O15–Ti2 (4.63 Å), O13–Ti6 (6.31 Å), O5–Ti8 (4.10 Å), O6–Ti5 (4.64 Å), O8–Ti7 (3.98 Å) and O2–Ti6 (4.07 Å) don't count, since on relaxing one of the two atoms goes back to its own site, or to another site of its element, or a like atom takes the site that it left. But the exchange of O14–Ti4 (2.05 Å) then leaves another defect, with an atom of Ti 1.8 Å from the nearest Ti site. That takes only about 1.4 eV, on the relaxation's k-points and with no further check, so the crystal may disorder more easily than its swap suggests.", "The remaining notes are on the crystal's structure and ground state.", "Against the structure on which the magnetic orders were first compared, the lowest one's relaxation shifts atoms by up to 0.10 Å."]}, "run_times": {"this_property": ["The learned potential PET-OMat, relaxations of a supercell with an antisite pair, 2 runs (138 atoms): 14 min (176 defect positions) and 25 min (170 defect positions) on 16 vCPUs.", "r²SCAN+U relaxation in a fixed cell, 42 runs (138 atoms, 8 k-points, spin-polarised): from 4.1 min (5 steps) to 61 min (48 steps) on 16 vCPUs (AMD EPYC), summing to 24 h.", "r²SCAN+U single point, 77 runs (spin-polarised): from 45 s (46 atoms, 24 k-points) to 7.2 min (138 atoms, 8 k-points) on 16 vCPUs, summing to 4.9 h.", "r²SCAN+U relaxation in a fixed cell, 11 runs (138 atoms, 8 k-points, spin-polarised): from 2.1 h (14 steps) to 6.6 h (36 steps) on 16 vCPUs (AMD EPYC), summing to 47 h.", "r²SCAN+U relaxation in a fixed cell, 2 runs (138 atoms, 8 k-points, spin-polarised): 5.3 h (20 steps) and 6.8 h (19 steps) on 32 vCPUs.", "r²SCAN+U relaxation in a fixed cell, with its SCF unconverged, 27 runs (138 atoms, 8 k-points, spin-polarised): from 37 min to 3.5 h (5 steps) on 16 vCPUs (AMD EPYC), summing to 42 h.", "r²SCAN+U relaxation in a fixed cell, out of memory, 13 runs (138 atoms, 8 k-points, spin-polarised): 11 to 23 s each on 32 vCPUs (AMD EPYC), summing to 3.7 min.", "r²SCAN+U relaxation in a fixed cell, unfinished, 11 runs (138 atoms, 8 k-points, spin-polarised): 5.0 h each on 16 vCPUs (AMD EPYC), summing to 55 h.", "r²SCAN+U relaxation in a fixed cell, unconverged (138 atoms, 8 k-points, spin-polarised, 63 steps): 67 min on 16 vCPUs (AMD EPYC).", "r²SCAN+U single point, 214 runs (138 atoms, spin-polarised): from 96 s (8 k-points) to 13 min (36 k-points) on 16 vCPUs, summing to 12 h.", "r²SCAN+U relaxation in a fixed cell, 113 runs (138 atoms, 8 k-points, spin-polarised): from 3.1 min (6 steps) to 47 min (57 steps) on 16 vCPUs (AMD EPYC), summing to 23 h.", "r²SCAN+U single point, 5 runs (138 atoms, 8 k-points, spin-polarised): 14 to 22 min each on 16 vCPUs (AMD EPYC), summing to 85 min.", "r²SCAN+U relaxation in a fixed cell, unfinished (138 atoms, 8 k-points, spin-polarised): 8.3 h on 16 vCPUs (AMD EPYC).", "r²SCAN+U relaxation in a fixed cell, unconverged (138 atoms, 8 k-points, spin-polarised, 61 steps): 42 min on 16 vCPUs (AMD EPYC).", "Together these used 3898 vCPU-hours.", "Its runs, timed or not, include those on the perfect crystal."]}}